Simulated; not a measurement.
{"series": "Films of MgPdSb (space group F-43m) with diffuse faces", "what_changes": "the face and the current's direction", "about": "These values are gathered from the members' own records, and the series may have further members that aren't given here. A pair of members is compared in the methods that have both. The methods disagree on it if two put it in opposite orders, each by more than any stated margin, and it's otherwise too close to tell if one is within that margin. Signs are counted likewise. A percentage is null where the mean size is within the margin. Agreement between methods doesn't show that they're right.", "quantities": [{"quantity": "the resistivity at 10 nm and 295 K, in µΩ cm", "methods_and_checks": ["Plane-wave PAW DFT, on perfect crystals, each at its functional's own 0 K lattice. Each film or square line is a flawless single crystal at 295 K, with the bulk's bands, and with walls that are assumed to scatter every electron diffusely. Grain boundaries, liners, surface states and confinement are left out, so the narrowest widths only show that model's limit. It's solved in the relaxation-time approximation, in which each state takes the transport time of the nearest patch of the Fermi surface in the bulk's full Boltzmann solution for scattering by phonons. A mean is over 192 evenly spread orientations, as for long grains in series. This model passed its lab check on elemental metals' films. With diffuse faces the main method differed from 16 measured rises in resistivity of thin single-crystal films, of 6 elemental metals and nearly all from one laboratory, by 39% on average (12 too low), where our limit for passing is 50%, and gave about half of the one magnet's. It differed from 12 less certain values by a factor of 1.5 on average. An earlier study of this model missed a stricter limit on more films. Lines are unchecked. No compound has a firm check. The indices count a conventional cell whose a, b and c are 6.29, 6.29 and 6.29 Å."], "members": [{"member": "(001), with the current along [110]", "r²SCAN": 16.0, "PBEsol": 15.5, "RPBE": 18.3, "r²SCAN with spin–orbit coupling": 16.5}, {"member": "(001), with the current at right angles to [110]", "r²SCAN": 16.0, "PBEsol": 15.5, "RPBE": 18.3, "r²SCAN with spin–orbit coupling": 16.5}, {"member": "(110), with the current along [1-10]", "r²SCAN": 14.8, "PBEsol": 14.3, "RPBE": 17.2, "r²SCAN with spin–orbit coupling": 16.1}, {"member": "(110), with the current at right angles to [1-10]", "r²SCAN": 14.9, "PBEsol": 14.5, "RPBE": 17.3, "r²SCAN with spin–orbit coupling": 15.6}, {"member": "(111), with the current along [10-1]", "r²SCAN": 16.5, "PBEsol": 16.0, "RPBE": 18.6, "r²SCAN with spin–orbit coupling": 17.8}, {"member": "(111), with the current at right angles to [10-1]", "r²SCAN": 16.5, "PBEsol": 16.0, "RPBE": 18.6, "r²SCAN with spin–orbit coupling": 17.8}], "agreement": {"margin": 0.2, "all methods": {"on_each_member's_sign": {"agree": 6, "disagree": 0}, "on_each_pair's_order": {"agree": 12, "disagree": 0, "too_close_to_tell": 3}}, "PBEsol against r²SCAN": {"on_each_member's_sign": {"agree": 6, "disagree": 0}, "on_each_pair's_order": {"agree": 12, "disagree": 0, "too_close_to_tell": 3}, "mean_difference": -0.483, "mean_absolute_difference_as_percent_of_the_mean_size": 3.1, "mean_absolute_difference_in_changes_between_members_as_percent_of_their_mean_size": 3.8}, "RPBE against r²SCAN": {"on_each_member's_sign": {"agree": 6, "disagree": 0}, "on_each_pair's_order": {"agree": 12, "disagree": 0, "too_close_to_tell": 3}, "mean_difference": 2.27, "mean_absolute_difference_as_percent_of_the_mean_size": 14.4, "mean_absolute_difference_in_changes_between_members_as_percent_of_their_mean_size": 18.0}, "r²SCAN with spin–orbit coupling against r²SCAN": {"on_each_member's_sign": {"agree": 6, "disagree": 0}, "on_each_pair's_order": {"agree": 12, "disagree": 0, "too_close_to_tell": 3}, "mean_difference": 0.933, "mean_absolute_difference_as_percent_of_the_mean_size": 5.9, "mean_absolute_difference_in_changes_between_members_as_percent_of_their_mean_size": 52.6}}}]}